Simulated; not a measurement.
{"formula": "Y3MgCu3", "space_group": "Cmcm", "property": "orbital make-up of the electronic states", "method": {"name": "r²SCAN, with Löwdin's projections of the states", "program": "our DFT code", "known_error": "In our tests on 61 crystals, our DFT code and VASP agreed within 0.05 eV on a centre and 1 point on a share nine times in ten, but another choice of orbitals often changes a share by 10 to 60% of itself, and typically moves a centre by 0.1 eV, or by 0.3 for an early metal's d and 0.7 for a metal's p."}, "notes": ["Our DFT code projects the states on free atoms' orbitals, made orthogonal by Löwdin's method, and our own script averages over energy, so counts and shares are approximate.", "A shell's centre is the mean energy of the middle 80% of its filled states, over all its element's atoms, and its marks are the means around their 10% and 90% points. Its count includes its share of the bonds, so a formally empty shell has one too.", "Energies are from the Fermi level, and states are counted down to −12 eV, or −17 for Y 4d. A shell may have gaps between its marks, so its centre is a mean and needn't be a level. Weight in a distant band can pull a mark far out, and the centre too.", "Densities of states are of both spins, and are converged to about 5%, except beside narrow peaks and in dips. Those at the Fermi level are averaged over about 0.1 eV, so beside a steep edge they take in its tail.", "The rest of the states lies in shells that aren't named, such as most elements' outer s, or in no orbital, as between the atoms. Most metals' empty p shells aren't projected on, so their neighbours' counts and shares take in part of that weight.", "The d shell of Y is wide enough to take in part of the neighbours' states, so its weight in the filled states and at the Fermi level can be too high."], "values": {"filled_shells": {"Y 4d": {"electrons_per_atom": 2.2, "centre_eV": -1.75, "lower_mark_eV": -4.1, "upper_mark_eV": -0.2}, "Cu 3d": {"electrons_per_atom": 9.7, "centre_eV": -3.3, "lower_mark_eV": -3.8, "upper_mark_eV": -2.7}}, "states_at_the_fermi_level_per_eV_per_atom": 0.79, "mean_states_per_eV_per_atom_in_ranges_from_the_fermi_level": {"−1.5 to 0 eV": 0.58, "−0.3 to 0 eV": 0.78, "0 to 0.3 eV": 0.89, "0 to 1.5 eV": 0.93}, "shares_at_the_fermi_level_percent": {"Y 4d": 68, "Cu 3d": 5, "the rest": 27}, "states_at_the_fermi_level_per_eV_per_atom_of_its_element": {"Y 4d": 1.25, "Cu 3d": 0.096}}, "structure": {"cell": {"a": 4.333, "b": 10.004, "c": 13.904}, "sites": [["Y", "4c", 0, 0.0238, 0.25], ["Y", "8f", 0, 0.306, 0.1049], ["Mg", "4a", 0, 0, 0], ["Cu", "4c", 0, 0.7336, 0.25], ["Cu", "8f", 0, 0.3988, 0.6013]], "relaxed_in": "r²SCAN", "starting_structure": "a calculated one from the Alexandria database"}, "ground_state": {"method": "r²SCAN", "program": "our DFT code", "energy_above_hull_meV_per_atom": 45, "magnetic_order": "none"}, "notes_on_the_results": {"notes": ["Within 1.5 eV of the Fermi level the density of states, per eV and atom and averaged over about 0.1 eV, is highest (1.25) at +0.95 eV. It stays above half of that from −0.47 to +1.48 eV. Within 1.5 eV of the Fermi level it is lowest (0.36) at the lower end of that range."]}, "run_times": {"this_property": ["Our DFT code, r²SCAN single point with density of states (14 atoms, 243 k-points, 1,445-point k-mesh for the density of states): 55 s on 16 vCPUs (AMD EPYC)."]}}